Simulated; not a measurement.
{"formula": "NiAu2Zn", "space_group": "Fm-3m", "property": "plasma frequency and Fermi velocity", "method": {"name": "r²SCAN", "program": "The DFT code and BoltzTraP2 26.3.1", "known_error": "In our tests on 28 metals, its plasma frequencies missed the measured ones by 13% in the median and were mostly too high, most of all in the magnets Fe and FeSn, at 1.7 and 2.6 times the measured."}, "notes": ["BoltzTraP2 interpolated the bands from 120 irreducible k-points. The sums over the Fermi surface are at 300 K, without spin–orbit coupling. The plasma frequency is Drude's, unscreened. All electrons are taken to have one mean free path λ, which isn't calculated. Correlations that make electrons heavier are left out."], "structure": {"cell": {"a": 6.164}, "sites": [["Ni", "4a", 0, 0, 0], ["Au", "8c", 0.25, 0.25, 0.25], ["Zn", "4b", 0.5, 0.5, 0.5]], "relaxed_in": "r²SCAN", "starting_structure": "a calculated one from the Alexandria database"}, "values": {"plasma_frequency_eV": 7.36, "rms_fermi_velocity_1e5_m_per_s": 8.37, "resistivity_times_mean_free_path_1e-16_ohm_m2": 7.68}, "ground_state": {"method": "r²SCAN", "program": "dft", "energy_above_hull_meV_per_atom": 55, "magnetic_order": "none"}, "notes_on_the_results": {"notes": ["On their own k-mesh, these sums have 0.43 states per eV and atom at the Fermi level.", "The remaining notes are on the crystal's structure and ground state.", "Another structure of this formula, one built by analogy in space group P4/mmm, lies 33 meV per atom below the crystal."]}, "run_times": {"this_property": ["r²SCAN single point with band energies, 3 runs (4 atoms, 9×9×9 k-mesh): from 9 s (bands at 56 k-points) to 14 s (bands at 320 k-points) on 4 vCPUs (Intel Xeon), summing to 35 s.", "BoltzTraP2, band interpolation and Boltzmann transport, 2 runs (4 atoms, 3 bands): 8 s (120 irreducible k-points) and 9 s (56 irreducible k-points) on 4 vCPUs (AMD EPYC).", "Together these used 3.5 vCPU-minutes."]}}